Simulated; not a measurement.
{"formula": "La2Bi2Ti3O12", "space_group": "Fmm2", "property": "Raman spectrum", "method": {"name": "harmonic modes at Γ, from force constants, Born charges and Raman tensors by perturbation theory in r²SCAN, with Placzek's formula for a powder's areas at 532 nm and 300 K, off resonance", "program": "The DFT code, with our own scripts for the modes, their symmetries and their areas", "known_error": "In our tests on 40 insulators, half of 110 measured Raman lines were met within 1.4%, and nine in ten within 7%; the line of largest area was the one that is measured strongest in 8 of 10 crystals (whose spectra we took from memory), and no efficiency was set against a measured one."}, "notes": ["Strongest means of largest area. Widths aren't calculated, and a narrow line may stand taller.", "Only a few kinds of bond are examined in naming a mode's motion, so it may also stretch others.", "Polar modes are given at their transverse frequencies, with only the Raman area that is scattered within about 15 cm⁻¹ of those. Their longitudinal and oblique waves scatter at other frequencies, and are left out of the lines, the total and the shares.", "Wavevectors q are in the reciprocal axes of the conventional cell.", "The vibrations are calculated without spin–orbit coupling, which can shift them with such heavy atoms."], "caution": "Some of these results are doubtful; see the notes after them.", "structure": {"cell": {"a": 5.429, "b": 33.075, "c": 5.439}, "sites": [["La", "8c", 0, 0.0651, 0], ["Bi", "8c", 0, 0.2115, 0.0832], ["Ti", "4a", 0, 0, 0.4989], ["Ti", "8c", 0, 0.1274, 0.5019], ["O", "8b", 0.25, 0.25, 0.2968], ["O", "8c", 0, 0.0583, 0.4973], ["O", "8c", 0, 0.181, 0.4877], ["O", "8d", 0.2509, 0, 0.7464], ["O", "16e", 0.2497, 0.115, 0.2479]], "relaxed_in": "r²SCAN", "starting_structure": "a calculated one from the Alexandria database"}, "values": {"lines_allowed_by_symmetry": 54, "strongest_line_cm-1": 248, "strongest_line_percent_of_area": 19, "strongest_line_efficiency_1e-9_per_cm_per_sr": 510, "total_efficiency_1e-9_per_cm_per_sr": 2600, "lines": [{"frequency_cm-1": 22, "symmetry": "B1", "area_percent_of_strongest": null, "kinetic_energy_and_motion": "Bi 55%, La 22%"}, {"frequency_cm-1": 46, "symmetry": "A1", "area_percent_of_strongest": null, "kinetic_energy_and_motion": "Bi 51%, La 34%"}, {"frequency_cm-1": 53, "symmetry": "B2", "area_percent_of_strongest": 8, "kinetic_energy_and_motion": "Bi 57%, La 18%, O 17%"}, {"frequency_cm-1": 60, "symmetry": "A2", "area_percent_of_strongest": "<1", "kinetic_energy_and_motion": "La 73%"}, {"frequency_cm-1": 64, "symmetry": "B2", "area_percent_of_strongest": "<1", "kinetic_energy_and_motion": "La 63%, Bi 20%"}, {"frequency_cm-1": 71, "symmetry": "B2", "area_percent_of_strongest": 9, "kinetic_energy_and_motion": "Bi 72%, La 18%"}, {"frequency_cm-1": 73, "symmetry": "B1", "area_percent_of_strongest": 4, "kinetic_energy_and_motion": "O 70%, La 29%"}, {"frequency_cm-1": 75, "symmetry": "A1", "area_percent_of_strongest": 8, "kinetic_energy_and_motion": "O 75%, La 20%"}, {"frequency_cm-1": 81, "symmetry": "A2", "area_percent_of_strongest": 24, "kinetic_energy_and_motion": "Bi 96%"}, {"frequency_cm-1": 109, "symmetry": "A1", "area_percent_of_strongest": 8, "kinetic_energy_and_motion": "La 51%, O 24%, Ti 20%"}, {"frequency_cm-1": 130, "symmetry": "B1", "area_percent_of_strongest": 6, "kinetic_energy_and_motion": "O 47%, Ti 44%"}, {"frequency_cm-1": 141, "symmetry": "A2", "area_percent_of_strongest": "<1", "kinetic_energy_and_motion": "Ti 43%, O 33%, La 22%"}, {"frequency_cm-1": 145, "symmetry": "A1", "area_percent_of_strongest": 6, "kinetic_energy_and_motion": "Ti 54%, O 32%"}, {"frequency_cm-1": 148, "symmetry": "B2", "area_percent_of_strongest": 2, "kinetic_energy_and_motion": "Ti 48%, O 34%, La 18%"}, {"frequency_cm-1": 161, "symmetry": "A1", "area_percent_of_strongest": 9, "kinetic_energy_and_motion": "Bi 83%"}, {"frequency_cm-1": 177, "symmetry": "B2", "area_percent_of_strongest": 3, "kinetic_energy_and_motion": "La 43%, O 31%, Ti 24%"}, {"frequency_cm-1": 184, "symmetry": "B1", "area_percent_of_strongest": "<1", "kinetic_energy_and_motion": "Ti 68%, O 24%"}, {"frequency_cm-1": 185, "symmetry": "A1", "area_percent_of_strongest": "<1", "kinetic_energy_and_motion": "Ti 63%, O 25%"}, {"frequency_cm-1": 205, "symmetry": "B1", "area_percent_of_strongest": 6, "kinetic_energy_and_motion": "O 92%"}, {"frequency_cm-1": 210, "symmetry": "B2", "area_percent_of_strongest": 5, "kinetic_energy_and_motion": "Ti 49%, O 41%"}, {"frequency_cm-1": 216, "symmetry": "A1", "area_percent_of_strongest": 8, "kinetic_energy_and_motion": "O 61%, Ti 18%"}, {"frequency_cm-1": 217, "symmetry": "A2", "area_percent_of_strongest": 1, "kinetic_energy_and_motion": "O 99%"}, {"frequency_cm-1": 222, "symmetry": "B1", "area_percent_of_strongest": 3, "kinetic_energy_and_motion": "O 53%, Ti 45%"}, {"frequency_cm-1": 224, "symmetry": "A1", "area_percent_of_strongest": 5, "kinetic_energy_and_motion": "O 48%, Ti 42%"}, {"frequency_cm-1": 228, "symmetry": "A2", "area_percent_of_strongest": 29, "kinetic_energy_and_motion": "O 93%"}, {"frequency_cm-1": 236, "symmetry": "A1", "area_percent_of_strongest": 12, "kinetic_energy_and_motion": "O 65%, Ti 23%"}, {"frequency_cm-1": 248, "symmetry": "A2", "area_percent_of_strongest": 100, "kinetic_energy_and_motion": "O 64%, Ti 36%; stretches Ti–O"}, {"frequency_cm-1": 250, "symmetry": "B2", "area_percent_of_strongest": 50, "kinetic_energy_and_motion": "O 74%, Ti 26%; stretches Ti–O"}, {"frequency_cm-1": 260, "symmetry": "B2", "area_percent_of_strongest": 29, "kinetic_energy_and_motion": "O 80%, Ti 19%"}, {"frequency_cm-1": 269, "symmetry": "B1", "area_percent_of_strongest": 11, "kinetic_energy_and_motion": "O 92%"}, {"frequency_cm-1": 273, "symmetry": "A1", "area_percent_of_strongest": 5, "kinetic_energy_and_motion": "O 88%"}, {"frequency_cm-1": 276, "symmetry": "B1", "area_percent_of_strongest": 2, "kinetic_energy_and_motion": "O 93%"}, {"frequency_cm-1": 301, "symmetry": "A2", "area_percent_of_strongest": 4, "kinetic_energy_and_motion": "O 99%"}, {"frequency_cm-1": 301, "symmetry": "B1", "area_percent_of_strongest": 35, "kinetic_energy_and_motion": "O 100%"}, {"frequency_cm-1": 303, "symmetry": "B2", "area_percent_of_strongest": 5, "kinetic_energy_and_motion": "O 98%"}, {"frequency_cm-1": 307, "symmetry": "A2", "area_percent_of_strongest": "<1", "kinetic_energy_and_motion": "O 100%"}, {"frequency_cm-1": 339, "symmetry": "A1", "area_percent_of_strongest": 3, "kinetic_energy_and_motion": "O 94%"}, {"frequency_cm-1": 370, "symmetry": "B2", "area_percent_of_strongest": 1, "kinetic_energy_and_motion": "O 64%, Ti 36%"}, {"frequency_cm-1": 454, "symmetry": "B2", "area_percent_of_strongest": "<1", "kinetic_energy_and_motion": "O 87%"}, {"frequency_cm-1": 463, "symmetry": "B1", "area_percent_of_strongest": "<1", "kinetic_energy_and_motion": "O 99%"}, {"frequency_cm-1": 473, "symmetry": "A2", "area_percent_of_strongest": "<1", "kinetic_energy_and_motion": "O 100%"}, {"frequency_cm-1": 476, "symmetry": "B2", "area_percent_of_strongest": "<1", "kinetic_energy_and_motion": "O 86%"}, {"frequency_cm-1": 506, "symmetry": "A1", "area_percent_of_strongest": 6, "kinetic_energy_and_motion": "O 87%"}, {"frequency_cm-1": 542, "symmetry": "B1", "area_percent_of_strongest": 2, "kinetic_energy_and_motion": "O 99%; stretches Ti–O"}, {"frequency_cm-1": 545, "symmetry": "B2", "area_percent_of_strongest": 13, "kinetic_energy_and_motion": "O 98%; stretches Ti–O"}, {"frequency_cm-1": 545, "symmetry": "A2", "area_percent_of_strongest": 26, "kinetic_energy_and_motion": "O 99%; stretches Ti–O"}, {"frequency_cm-1": 545, "symmetry": "A1", "area_percent_of_strongest": 5, "kinetic_energy_and_motion": "O 99%; stretches Ti–O"}, {"frequency_cm-1": 554, "symmetry": "B2", "area_percent_of_strongest": 7, "kinetic_energy_and_motion": "O 95%; stretches Ti–O"}, {"frequency_cm-1": 601, "symmetry": "B1", "area_percent_of_strongest": "<1", "kinetic_energy_and_motion": "O 99%; stretches Ti–O"}, {"frequency_cm-1": 603, "symmetry": "A1", "area_percent_of_strongest": "<1", "kinetic_energy_and_motion": "O 99%; stretches Ti–O"}, {"frequency_cm-1": 637, "symmetry": "B2", "area_percent_of_strongest": "<1", "kinetic_energy_and_motion": "O 86%; stretches Ti–O"}, {"frequency_cm-1": 666, "symmetry": "A1", "area_percent_of_strongest": 17, "kinetic_energy_and_motion": "O 98%; stretches Ti–O"}, {"frequency_cm-1": 801, "symmetry": "B2", "area_percent_of_strongest": 1, "kinetic_energy_and_motion": "O 76%, Ti 24%; stretches Ti–O"}, {"frequency_cm-1": 843, "symmetry": "A1", "area_percent_of_strongest": 40, "kinetic_energy_and_motion": "O 74%, Ti 26%; stretches Ti–O"}], "optical_modes_by_where_symmetry_allows_them": {"Raman": "10A2", "Raman and infrared": "16A1 + 12B1 + 16B2"}, "mean_electronic_permittivity": 5.73}, "ground_state": {"method": "r²SCAN", "program": "dft", "energy_above_hull_meV_per_atom": 0, "magnetic_order": "none"}, "notes_on_the_results": {"notes": ["Its lines under 50 cm⁻¹ aren't counted among the strongest, in the shares or in the efficiencies. They lie close to the laser's own line, and their areas go nearly as the inverse square of an unsure frequency. As calculated, and in percent of the strongest line above 50 cm⁻¹, those areas are 71 at 22 and 41 at 46 cm⁻¹.", "In the vibration at 248 cm⁻¹, with the largest move of an atom taken as 0.1 Å, the first-order changes of length include −0.10 to +0.10 Å for Ti–O (1.77 to 1.98 Å long, and changing most at 1.95) and −0.09 to +0.09 Å for La–O (2.52 to 2.90 Å long, and changing most at 2.72).", "For the three strongest lines above 50 cm⁻¹, the sites with at least 15% of the kinetic energy are: O5 (41%), Ti2 (36%) and O2 (16%) in the A2 line at 248 cm⁻¹; O5 (54%), Ti2 (26%) and O2 (17%) in the B2 line at 250 cm⁻¹; O3 (72%) and Ti2 (26%) in the A1 line at 843 cm⁻¹. An element's sites are numbered in the structure's order.", "With a least direct gap of only 2.71 eV in r²SCAN, the Raman strengths are rough, and in our test a gap of 1.2 eV gave ZnO the wrong strongest line. They grow fast as a gap narrows, so any error in the gap shows in them, and a laser of 2.33 eV that is near the real gap, or above it, gives other strengths, by resonance.", "Its harmonic spectrum, by frozen waves, has a mode of 194i cm⁻¹ at the zone-boundary point q = (1, 0, 0), so the crystal may distort at 0 K, and all of this is for the undistorted structure.", "The remaining notes are on the crystal's structure and ground state.", "Without spin–orbit coupling, a wide gap in r²SCAN of an oxide of Bi is typically within about 10% of the measured edge of absorption."]}, "run_times": {"this_property": ["r²SCAN DFPT Γ-point phonons, permittivity and Born charges with their ground state (19 atoms, 60 k-points, further k-points of its own for the field's response): 89 s on 16 vCPUs (Intel Xeon).", "r²SCAN DFPT Γ-point phonons with their ground state (19 atoms, 240 k-points): 2.5 min on 16 vCPUs (Intel Xeon).", "r²SCAN DFPT Raman tensors and χ⁽²⁾ with their ground state (19 atoms, 49 k-points, further k-points of its own for the field's response): 4.8 min on 16 vCPUs (Intel Xeon).", "Together these used 2.3 vCPU-hours."]}}